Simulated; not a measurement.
{"formula": "CuTa2O6", "space_group": "P4_2/mnm", "property": "relaxed structure and formation energy", "method": {"name": "r²SCAN", "program": "dft", "known_error": "On oxides and halides in our tests, it missed measured formation enthalpies by 0.07 eV per atom and volumes by 1% on average."}, "notes": ["A learned potential took the relaxation's first steps, and DFT finished it. No distortion of lower symmetry was looked for, except any that an order of spins or orbitals brings, so the crystal may be unstable against one.", "The values with spin–orbit coupling rest on a further run, with no atom moved and the spins started along c. All the others leave it out.", "The hull is built from a list of measured and predicted phases of these elements, in the same method. Most of those were relaxed by a learned potential and then loosely by DFT, which in a few left the potential's cell as it was.", "In our tests the cohesive energies of 22 transition metals missed by 0.4 eV per atom on average, and a compound carries its elements' errors in proportion.", "A label such as O1 counts that element's sites, in the structure's order.", "The formation energy is relative to fcc Cu, bcc Ta and O₂ molecules.", "A real form can lie above another if it is made at high pressure or temperature. DFT can also misrank two forms, as r²SCAN puts rutile above anatase, and hcp Co above bcc.", "Without a U, r²SCAN can turn an insulating oxide or halide with moments into a metal.", "r²SCAN can give a metal moments that are too large, or that the real one lacks, and can choose the wrong order."], "caution": "Some of these results are doubtful; see the notes after them.", "structure": {"cell": {"a": 4.735, "c": 9.131}, "sites": [["Cu", "2a", 0, 0, 0], ["Ta", "4e", 0, 0, 0.3317], ["O", "4f", 0.3098, 0.3098, 0], ["O", "8j", 0.2965, 0.2965, 0.3247]], "relaxed_in": "r²SCAN", "before_relaxation": {"source": "a calculated one from the Materials Project", "space_group": "P4_2/mnm", "cell": {"a": 4.795, "c": 9.165}, "sites": [["Cu", "2a", 0, 0, 0], ["Ta", "4e", 0, 0, 0.3315], ["O", "4f", 0.3125, 0.3125, 0], ["O", "8j", 0.296, 0.296, 0.3241]]}}, "values": {"formation_energy_eV_per_atom": -2.535, "energy_above_hull_meV_per_atom": 40, "cohesive_energy_eV_per_atom": 6.63, "band_gap_eV": 0.0, "states_at_fermi_level_per_eV_per_atom": 0.11, "unenhanced_sommerfeld_coefficient_mJ_per_K2_per_mol_of_atoms": 0.26, "density_g_per_cm3": 8.46, "volume_Å3_per_atom": 11.37, "magnetic_order": "ferromagnetic", "kind_of_order_is_decided_in_this_method": false, "net_moment_μB_per_formula_unit": 1.0, "formation_energy_with_spin_orbit_eV_per_atom": -2.532, "band_gap_with_spin_orbit_eV": 0.0, "states_at_fermi_level_with_spin_orbit_per_eV_per_atom": 0.11, "dimensions_of_bonding": 3, "is_polar": false, "nearest_neighbours_Å": {"Ta–O": 1.97, "Cu–O": 2.07}, "neighbours": {"Cu": "6 O (2 at 2.07 and 4 at 2.10 Å) [CuO₆ octahedron, angles 81 to 99°]", "Ta": "6 O (2 at 1.97, 2 at 1.99 and 2 at 2.00 Å) [TaO₆ octahedron, angles 79 to 97°]", "O1": "2 Ta at 2.00 Å and 1 Cu at 2.07 Å", "O2": "2 Ta at 1.97 and 1.99 Å and 1 Cu at 2.10 Å"}, "shortest_distances_of_other_pairs_Å": {"Cu–Ta": 3.03, "Ta–Ta": 3.07}, "lowest_mixture_of_other_formulas": [{"formula": "Ta2O5", "space_group": "C2/c", "share_of_atoms": 0.778, "formation_energy_eV_per_atom": -3.09, "structure_is_by_analogy": true}, {"formula": "CuO", "space_group": "C2/c", "share_of_atoms": 0.222, "formation_energy_eV_per_atom": -0.771, "structure_is_from": "the Materials Project"}], "energy_above_that_mixture_meV_per_atom": 40}, "measured": ["Measured on CuTa2O6 (phase not stated): band gap 2.4 eV (approximate).", "Measured on CuTa2O6 (phase not stated): band gap 2.4 eV."], "notes_on_the_results": {"notes": ["The states at the Fermi level are averaged over about 0.1 eV. Its bands overlap so little that this average may be what gives it most of them, so they and the Sommerfeld coefficient are only rough.", "Another structure of this formula, one from OQMD in space group Pmmm, lies 38 meV per atom below the crystal. That structure has a formation energy of −2.573 eV per atom and 11.8 Å³ per atom, and is listed with 36 atoms in its primitive cell. On its own mesh of k-points, that structure's gap is 1.1 eV in r²SCAN (a full calculation may find another magnetic order, and a gap that differs by about 1 eV).", "The relaxed crystal is itself among the listed phases, one from the Materials Project, and the Materials Project or the COD lists a sample in its space group.", "The magnetic order is undecided, since the lowest states are too close to rank with confidence.", "A distortion to a lower symmetry strains the crystal by up to 1.2% and shifts atoms by up to 0.06 Å, which is averaged out in the structure that is given. Before that averaging, half of Cu has 6 O (4 at 2.04 and 2 at 2.13 Å) and half has 6 O (2 at 2.02 and 4 at 2.17 Å).", "It has no gap, as the valence and conduction bands overlap, by at least 0.07 eV.", "With spin–orbit coupling it has no gap, as the valence and conduction bands, of both spins together, overlap by at least 0.06 eV. Without it there is none, as they overlap by at least 0.07 eV. The two overlaps come from different k-points, so a change in them needn't all be the coupling's."]}, "run_times": {"relaxation_and_ground_state": ["r²SCAN single point, 10 runs (18 atoms): from 6 s (128 k-points, light settings) to 5.1 min (128 k-points, spin-polarised, light settings) on 4 vCPUs, summing to 14 min.", "r²SCAN single point, 13 runs (spin-polarised): from 23 s to 7.6 min (both of those: 36 atoms, 75 k-points, light settings) on 16 vCPUs, summing to 27 min.", "r²SCAN relaxation, 10 runs (spin-polarised): from 73 s (18 atoms, 192 k-points, 5 steps) to 7.2 min (36 atoms, 120 k-points, 6 steps) on 16 vCPUs, summing to 42 min.", "r²SCAN relaxation, 2 runs (spin-polarised): 10 min (18 atoms, 432 k-points, 7 steps) and 15 min (36 atoms, 100 k-points, 8 steps) on 32 vCPUs (AMD EPYC).", "r²SCAN relaxation, with its SCF unconverged, 2 runs (spin-polarised): 94 s (18 atoms, 432 k-points) and 2.6 min (36 atoms, 100 k-points) on 16 vCPUs (AMD EPYC).", "r²SCAN single point with band energies, 3 runs (18 atoms, 432 k-points, spin-polarised): from 50 s (bands at 14 k-points) to 2.0 min (bands at 187 k-points) on 16 vCPUs, summing to 3.8 min.", "r²SCAN single point with density of states (18 atoms, 108 k-points, 864-point k-mesh for the density of states, spin-polarised): 78 s on 16 vCPUs (Intel Xeon).", "r²SCAN+SOC single point with density of states (18 atoms, 108 k-points, 864-point k-mesh for the density of states): 6.1 min on 16 vCPUs (Intel Xeon).", "r²SCAN+SOC single point with band energies (18 atoms, 108 k-points, bands at 17 k-points): 99 s on 16 vCPUs (AMD EPYC).", "Together these used 37 vCPU-hours."]}}